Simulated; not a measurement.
{"material": "amorphous SiO₂/largely crystalline HfO₂ with an oxide layer of 50% B and 50% Sc, at 10.9×10¹⁴ cations/cm²", "family": "thinner and thicker dipole layers between amorphous silica and largely crystalline hafnia", "design": {"dopant": "Sc", "codopant": "B", "share": 50, "cations": 12}, "added_cations_1e14_per_cm2": {"B": 5.44, "Sc": 5.44}, "method": "Learned potentials made this structure. NEP89 quenched the two films, and PET-MAD relaxed them, and then, with every mass set to 25 u, melted the middle of the stack at 5000 K, held it at 3200 K for 4.5 ps, cooled it to 1400 K in 9 ps and then to 100 K, and relaxed it. r²SCAN at 500 eV (PAW, Γ point, dipole correction) then relaxed it for up to 12 steps, towards 0.12 eV/Å. Atoms tagged 0 stayed where the potentials put them, and those tagged 2 moved as one body. The undoped stacks' and crystalline oxides' values were calculated beforehand in the DFT code, with the same PAW files. A threshold shift is the vacuum step of a blank, which is the same stack with a layer of HfO₂, less this stack's. The blank's layer has as many cations as this one. What HSE06 adds to the blank is taken from a blank with eight. No cell was tested for whether bonds still join the silica to the hafnia.", "check_against_measurements": "At this dose the method failed its check. With La, Al and Y, mean shifts from the blank were 0.37 V off, where predicting no shift gives 0.29, though the three came out in the measured order. From the stack with no layer, which wasn't the check's zero, they were 0.20 V off. The measured values were interpolated or scaled from other doses, and the other elements and quantities are unchecked at this one. No measured shift was compared for B. Measured with Sc alone, in other stacks: −0.05 V for a whole film of its oxide, with fixed charge taken out (Adachi et al., ECS Transactions 11(4), 157, 2007).", "limits": "There is no silicon channel, gate metal or fixed charge, and the layer was put at the interface by hand. The potentials have no explicit long-range electrostatics. PET-MAD's energies favour large dipoles more than r²SCAN's do, so it probably exaggerates differences between layers. The slab's free faces can set its gap. The melt's height is fixed by an assumed volume for each oxide, which the added thickness mostly repeats.", "note": "This is one small glass. Its step scatters from glass to glass by 0.6 to 1.2 V, depending on the layer, so only the mean of many is a prediction. A state's shares are as the DFT code divides it among the atoms, and another division would give other shares.", "zero_of_the_shifts": "The blank only adds HfO₂ to HfO₂, which should shift nothing, yet its vacuum step lies 0.41 ± 0.05 V from that of the stack with no layer, for an unknown cause. So the zero of these shifts is unsure by about that much, and those from the blank were mostly more negative than the measured ones. This layer's mean shift is negative from the blank and positive from the stack with no layer, so the calculation doesn't show which way it moves a threshold.", "threshold_shift_of_all_cells_V": {"mean": -0.246, "standard_error": 0.081, "cells": 127, "mean_from_the_stack_with_no_layer": 0.161}, "r2SCAN": {"vacuum_step_hafnia_less_silica_eV": -0.288, "slab_gap_eV": 4.129, "highest_filled_state_shares": {"Si": 0.0, "O": 0.96, "Hf": 0.04, "B": 0.0, "Sc": 0.0}, "lowest_empty_state_shares": {"Si": 0.03, "O": 0.25, "Hf": 0.01, "B": 0.02, "Sc": 0.69}, "threshold_shift_V": -1.641, "largest_force_left_eV_per_angstrom": 0.095, "dopants": {"B": {"effective_coordination_number": 3.02, "oxygen_bond_angstrom": 1.385, "share_of_its_oxygens_on_Si": 0.19, "share_of_its_oxygens_on_Hf": 0.38}, "Sc": {"effective_coordination_number": 5.04, "oxygen_bond_angstrom": 2.084, "share_of_its_oxygens_on_Si": 0.29, "share_of_its_oxygens_on_Hf": 0.54}}, "Si_O_Si_bridges": 44, "oxygens_on_one_Si": 8, "O_O_bonds": 0}, "structure_from_the_learned_potentials": {"cell_angstrom": [10.5, 10.5, 30.0], "elements": "Si Si O O Si O O Si O Si Si Si O O O O Si Si O O O O Si O O O O O Si O Si O O O O O Si O Si O Si O O O O O O O O O Si O Si Si Si Si O Si O O O O O Si Si O O O O O O Si O Hf O Hf O O O O O O O O O Hf O Hf Hf O O O O O O Hf Hf O Hf Hf O O O O O O Hf Hf O Hf Hf Hf O O Hf O Hf O O Hf O Hf O O Hf Hf O Hf O O O O O O Hf O O O O Hf O Hf O O B O O Sc B O O O B Sc O O Sc Sc B O O Sc O B O Sc O O O O O B O O", "tags": "011000010001101000101101010110100101011010111000000101110001111011010101222121111121211212211212111121122221112122212222222212112221112211221111111111111111111111111111111111", "positions_angstrom": [[4.136, 7.156, 6.391], [6.438, 7.776, 12.448], [7.574, 4.01, 11.177], [8.192, 3.64, 8.709], [0.783, 10.255, 6.043], [3.46, 0.611, 9.075], [5.888, 6.121, 8.61], [2.843, 6.543, 10.658], [10.328, 5.417, 7.988], [1.398, 2.364, 6.536], [1.23, 7.497, 5.962], [5.104, 5.119, 13.613], [7.294, 7.416, 11.074], [1.045, 3.868, 6.112], [2.691, 2.664, 10.331], [9.166, 0.664, 8.908], [3.33, 0.616, 7.468], [4.938, 7.411, 9.006], [2.532, 7.168, 12.1], [4.761, 0.127, 6.928], [5.364, 0.615, 13.654], [0.152, 4.981, 15.391], [5.347, 4.935, 7.587], [3.402, 0.378, 11.71], [4.253, 4.158, 8.497], [7.435, 8.398, 13.541], [7.31, 9.97, 7.144], [1.484, 6.547, 9.809], [8.837, 7.983, 10.933], [4.71, 5.647, 6.272], [8.842, 3.815, 10.196], [0.608, 2.029, 7.917], [0.932, 1.259, 5.408], [1.1, 0.649, 10.199], [3.703, 7.352, 7.95], [3.398, 5.037, 10.804], [5.804, 9.42, 7.212], [5.214, 3.044, 10.549], [2.269, 6.183, 13.335], [8.168, 1.87, 6.762], [10.486, 1.482, 9.347], [9.794, 10.191, 6.639], [9.043, 0.192, 16.42], [5.465, 9.108, 12.129], [1.04, 9.372, 13.499], [0.265, 6.257, 5.519], [1.03, 7.616, 7.591], [5.348, 8.243, 6.144], [2.071, 10.156, 7.061], [5.714, 8.797, 8.716], [7.937, 3.423, 7.136], [9.928, 2.629, 10.339], [8.584, 0.428, 7.386], [2.674, 1.033, 10.411], [3.872, 3.719, 10.005], [10.01, 5.592, 12.322], [6.418, 3.913, 6.959], [10.377, 4.962, 6.426], [2.784, 7.264, 5.534], [4.177, 7.423, 10.387], [9.752, 7.212, 12.143], [5.679, 3.677, 13.007], [9.733, 5.059, 10.817], [0.256, 6.779, 8.756], [4.337, 10.154, 12.861], [5.638, 6.443, 12.883], [2.973, 2.084, 6.838], [9.542, 7.585, 9.509], [0.846, 8.879, 5.192], [1.007, 5.301, 12.855], [8.918, 4.305, 6.181], [6.382, 3.033, 11.637], [3.473, 0.281, 24.744], [10.093, 7.279, 23.281], [5.959, 2.03, 22.981], [0.516, 3.506, 19.448], [5.957, 5.529, 22.988], [4.629, 7.286, 21.049], [7.693, 1.831, 15.426], [6.486, 5.482, 18.807], [10.094, 7.175, 17.74], [3.776, 4.232, 17.388], [0.708, 9.027, 22.988], [9.076, 5.077, 13.552], [0.706, 5.53, 22.994], [0.496, 7.37, 19.556], [9.811, 0.286, 21.139], [2.18, 2.03, 24.373], [8.803, 8.667, 17.089], [8.722, 3.778, 24.749], [8.683, 2.035, 22.785], [6.892, 8.482, 19.693], [1.985, 0.209, 20.973], [3.436, 2.036, 22.789], [7.109, 2.794, 19.528], [10.093, 3.779, 23.278], [5.704, 0.105, 19.42], [2.336, 6.234, 17.155], [5.37, 3.694, 19.058], [8.459, 2.011, 20.73], [5.958, 9.028, 22.985], [6.428, 3.42, 17.092], [9.783, 3.546, 21.035], [3.434, 9.027, 22.792], [3.471, 3.779, 24.747], [8.68, 5.528, 22.792], [2.179, 5.528, 24.377], [3.142, 9.033, 20.694], [4.6, 3.902, 20.952], [8.43, 9.132, 20.721], [2.179, 9.028, 24.376], [0.598, 0.258, 19.515], [8.722, 0.282, 24.739], [8.72, 7.279, 24.751], [7.428, 9.028, 24.373], [1.615, 9.03, 19.109], [10.096, 0.28, 23.272], [6.281, 3.778, 24.798], [3.43, 5.528, 22.791], [7.43, 2.03, 24.369], [3.47, 7.278, 24.746], [4.846, 0.28, 23.274], [6.283, 0.281, 24.798], [1.03, 3.778, 24.804], [2.848, 5.424, 20.813], [7.428, 5.528, 24.376], [3.813, 5.742, 19.093], [6.61, 5.619, 16.753], [1.033, 0.28, 24.799], [1.03, 7.281, 24.808], [6.28, 7.28, 24.801], [6.845, 0.399, 17.856], [4.534, 0.158, 21.17], [2.034, 7.318, 20.979], [4.842, 3.779, 23.273], [8.682, 9.025, 22.79], [9.548, 1.777, 19.014], [1.671, 1.876, 19.04], [0.708, 2.031, 22.985], [4.843, 7.277, 23.275], [7.246, 0.333, 20.774], [5.406, 7.235, 19.154], [9.722, 7.535, 21.044], [7.22, 7.538, 17.004], [3.212, 3.396, 16.409], [1.985, 7.368, 14.456], [7.04, 1.611, 11.766], [3.176, 1.9, 20.684], [0.68, 4.051, 16.393], [3.409, 9.226, 13.82], [9.817, 8.14, 15.419], [4.741, 6.53, 17.163], [2.132, 8.748, 13.865], [7.921, 1.948, 17.566], [8.746, 0.224, 14.035], [3.975, 2.495, 15.775], [5.801, 2.688, 15.215], [7.189, 10.482, 12.736], [8.517, 0.737, 15.281], [8.319, 5.119, 15.799], [10.454, 3.801, 17.471], [0.804, 6.836, 16.199], [8.845, 9.471, 11.54], [9.287, 5.046, 14.92], [4.393, 9.064, 19.02], [9.617, 8.916, 13.571], [1.888, 3.544, 16.055], [3.484, 5.198, 13.688], [9.502, 9.345, 18.967], [1.065, 5.458, 19.551], [2.027, 3.597, 20.874], [3.574, 5.748, 17.597], [5.628, 4.869, 15.1], [4.574, 1.805, 19.116]]}, "structure_after_r2SCAN": {"cell_angstrom": [10.5, 10.5, 30.0], "elements": "Si Si O O Si O O Si O Si Si Si O O O O Si Si O O O O Si O O O O O Si O Si O O O O O Si O Si O Si O O O O O O O O O Si O Si Si Si Si O Si O O O O O Si Si O O O O O O Si O Hf O Hf O O O O O O O O O Hf O Hf Hf O O O O O O Hf Hf O Hf Hf O O O O O O Hf Hf O Hf Hf Hf O O Hf O Hf O O Hf O Hf O O Hf Hf O Hf O O O O O O Hf O O O O Hf O Hf O O B O O Sc B O O O B Sc O O Sc Sc B O O Sc O B O Sc O O O O O B O O", "tags": "011000010001101000101101010110100101011010111000000101110001111011010101222121111121211212211212111121122221112122212222222212112221112211221111111111111111111111111111111111", "positions_angstrom": [[4.136, 7.156, 6.391], [6.354, 7.658, 12.464], [7.522, 3.895, 11.183], [8.192, 3.64, 8.709], [0.783, 10.255, 6.043], [3.46, 0.611, 9.075], [5.888, 6.121, 8.61], [2.83, 6.486, 10.663], [10.328, 5.417, 7.988], [1.398, 2.364, 6.536], [1.23, 7.497, 5.962], [4.998, 4.983, 13.618], [7.232, 7.329, 11.087], [1.045, 3.868, 6.112], [2.67, 2.632, 10.33], [9.166, 0.664, 8.908], [3.33, 0.616, 7.468], [4.938, 7.411, 9.006], [2.465, 7.065, 12.109], [4.761, 0.127, 6.928], [5.26, 0.5, 13.674], [-0.118, 4.771, 15.495], [5.347, 4.935, 7.587], [3.352, 0.295, 11.699], [4.253, 4.158, 8.497], [7.334, 8.29, 13.559], [7.31, 9.97, 7.144], [1.485, 6.503, 9.791], [8.778, 7.913, 10.973], [4.71, 5.647, 6.272], [8.807, 3.774, 10.218], [0.608, 2.029, 7.917], [0.932, 1.259, 5.408], [1.086, 0.614, 10.176], [3.703, 7.352, 7.95], [3.412, 4.99, 10.804], [5.804, 9.42, 7.212], [5.195, 2.941, 10.483], [2.178, 6.102, 13.359], [8.168, 1.87, 6.762], [10.487, 1.475, 9.344], [9.794, 10.191, 6.639], [8.63, -0.135, 16.535], [5.371, 8.989, 12.147], [0.93, 9.278, 13.627], [0.265, 6.257, 5.519], [1.03, 7.616, 7.591], [5.348, 8.243, 6.144], [2.071, 10.156, 7.061], [5.714, 8.797, 8.716], [7.937, 3.423, 7.136], [9.93, 2.618, 10.336], [8.584, 0.428, 7.386], [2.655, 0.999, 10.412], [3.864, 3.674, 9.991], [9.88, 5.523, 12.415], [6.418, 3.913, 6.959], [10.377, 4.962, 6.426], [2.784, 7.264, 5.534], [4.146, 7.393, 10.378], [9.659, 7.144, 12.206], [5.557, 3.569, 12.956], [9.651, 5.016, 10.889], [0.256, 6.779, 8.756], [4.244, 10.039, 12.87], [5.574, 6.31, 12.905], [2.973, 2.084, 6.838], [9.537, 7.546, 9.552], [0.846, 8.879, 5.192], [0.876, 5.244, 12.957], [8.918, 4.305, 6.181], [6.315, 2.929, 11.625], [2.884, -0.1, 24.837], [9.504, 6.898, 23.374], [5.37, 1.649, 23.074], [0.028, 3.156, 19.532], [5.368, 5.148, 23.081], [4.057, 6.865, 21.137], [7.405, 1.582, 15.517], [6.078, 5.15, 18.931], [9.826, 6.884, 17.734], [3.449, 3.86, 17.39], [0.119, 8.647, 23.081], [8.905, 5.01, 13.609], [0.116, 5.149, 23.087], [-0.026, 7.011, 19.674], [9.263, -0.087, 21.223], [1.591, 1.649, 24.466], [8.506, 8.321, 17.111], [8.133, 3.397, 24.842], [8.093, 1.654, 22.878], [6.344, 8.129, 19.804], [1.44, -0.153, 21.083], [2.846, 1.656, 22.882], [6.628, 2.474, 19.612], [9.504, 3.398, 23.371], [5.182, -0.268, 19.487], [2.023, 5.836, 17.145], [4.89, 3.362, 19.164], [7.946, 1.657, 20.818], [5.369, 8.648, 23.078], [6.065, 3.125, 17.137], [9.273, 3.178, 21.119], [2.845, 8.646, 22.885], [2.882, 3.398, 24.84], [8.091, 5.147, 22.885], [1.59, 5.147, 24.47], [2.606, 8.678, 20.778], [4.091, 3.541, 21.043], [7.894, 8.771, 20.813], [1.59, 8.647, 24.469], [0.083, -0.1, 19.621], [8.133, -0.099, 24.832], [8.131, 6.898, 24.844], [6.839, 8.647, 24.466], [1.101, 8.679, 19.208], [9.507, -0.101, 23.365], [5.691, 3.397, 24.891], [2.841, 5.147, 22.884], [6.841, 1.649, 24.462], [2.881, 6.897, 24.839], [4.257, -0.101, 23.367], [5.694, -0.1, 24.892], [0.441, 3.397, 24.898], [2.355, 5.081, 20.877], [6.839, 5.147, 24.469], [3.376, 5.304, 19.147], [6.31, 5.287, 16.881], [0.444, -0.101, 24.892], [0.441, 6.9, 24.901], [5.691, 6.899, 24.894], [6.297, 0.101, 17.919], [3.989, -0.215, 21.239], [1.491, 6.96, 21.068], [4.253, 3.398, 23.366], [8.093, 8.644, 22.883], [9.052, 1.434, 19.099], [1.172, 1.502, 19.149], [0.119, 1.65, 23.078], [4.254, 6.896, 23.368], [6.716, -0.015, 20.823], [4.905, 6.856, 19.279], [9.151, 7.15, 21.123], [6.954, 7.191, 17.038], [2.893, 3.078, 16.36], [1.902, 7.263, 14.5], [6.955, 1.503, 11.788], [2.66, 1.541, 20.763], [0.393, 3.775, 16.45], [3.313, 9.112, 13.816], [9.605, 7.917, 15.433], [4.405, 6.159, 17.259], [2.033, 8.645, 13.936], [7.446, 1.596, 17.671], [8.602, 0.09, 14.13], [3.681, 2.242, 15.665], [5.538, 2.461, 15.221], [7.098, 10.377, 12.768], [8.237, 0.5, 15.388], [8.028, 4.839, 15.835], [10.165, 3.464, 17.512], [0.589, 6.635, 16.216], [8.758, 9.399, 11.574], [9.034, 4.858, 14.997], [3.87, 8.672, 19.11], [9.509, 8.814, 13.657], [1.566, 3.217, 16.045], [3.38, 5.092, 13.664], [8.988, 8.95, 19.055], [0.58, 5.116, 19.609], [1.526, 3.253, 20.94], [3.232, 5.346, 17.629], [5.427, 4.65, 15.118], [4.089, 1.477, 19.212]]}, "run_times": ["melt and quench of 2 cells with the learned potential PET-MAD, 64 runs (174 atoms): 3,039 to 5,379 s each on 4 vCPUs (AMD EPYC).", "r²SCAN relaxation, 127 runs (174 atoms): 98 to 826 s each on 16 vCPUs (AMD EPYC, Intel Xeon).", "HSE06 single point, 4 runs (174 atoms): 584 to 919 s each on 16 vCPUs (AMD EPYC, Intel Xeon)."]}